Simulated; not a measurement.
{"conductor": "PtAl (B20)", "space_group": "P2_13 (198)", "shape": "a free-standing (100) film with both faces ending in Al and Pt that, as cut, lies 0.92 Å above the next layer, of Al and Pt", "atoms_in_the_bare_cut's_repeat": "Al18Pt18", "nominal_thickness_nm_at_r²SCAN's_lattice": 2.19, "series": ["The (100) films of PtAl (B20) with both faces ending in Al and Pt that, as cut, lies 0.92 Å above the next layer, of Al and Pt"], "about": "The ballistic conductance counts the channels that are open along the current, with the atoms at rest. It's the most that this perfect periodic structure could pass, with ideal contacts, and isn't a resistivity: a real line conducts far less once it's longer than a mean free path, and roughness can scatter its surface's states most.", "method": "Plane-wave PAW DFT in VASP, in r²SCAN, PBEsol, RPBE and PBEsol+SOC, at 450 eV, with the datasets Al and Pt, about 15 Å of vacuum and no dipole correction. The structure is r²SCAN's, and in PBEsol and RPBE it's scaled evenly to that method's own bulk volume, without being relaxed again. PBEsol+SOC adds spin–orbit coupling to PBEsol's converged potential, without further self-consistency. The self-consistent run, which gives the work function, has a Gaussian smearing of 0.06 eV, and k-points that span 60 Å or more. In its fixed potential we took the bands and their slopes at 144 k-points in r²SCAN. Our own script then continued each level linearly across its cell of that mesh, found the chemical potential at 300 K, and averaged the number of open channels over the electrons' energies. The bulk's values are calculated likewise, along the same direction. The nominal thickness is that of a layer that holds the conductor's atoms at the bulk's mean volume for an atom. The excess energy is at 0 K, over as much of the bulk crystal as its atoms make. 1 fΩ m² is 10⁻¹⁵ Ω m², and one quantum is 77.5 µS.", "structure_found_by": "It's a flat cut through the crystal. It keeps r²SCAN's bulk lattice along its plane, in the shortest repeat. PBEsol relaxed all its atoms, both as cut and from a shaken start with no symmetry. The shaken one ended no lower, to within 10 meV, so r²SCAN then relaxed the other. Longer repeats and other packings weren't searched, so it needn't be the lowest form, and a real film might reconstruct or break up. r²SCAN's relaxation has 0.1 eV of smearing, and k-points that span 40 Å or more. With those it also tried a start with parallel moments and one with mixed signs. No moment of 0.1 μB stayed that lowers the cell by 3 meV, so the final runs start with no spin.", "tests": "Our sums gave free electrons' exact conductance within 1% in one, two and three dimensions, but they can miscount at a node or a small gap, usually upwards, unless the mesh there is very fine. Several metals' bulk conductances are within about 1% of those that a second code, our DFT code, gave by another method, and CoSi's and CuAl2's within 3%. A finer mesh moved most tested bulks' by at most about 1%. In seven films, of Cu, Ru, Mo, NiAl, MoP, CoSi and NbAs, a cutoff of 600 eV, 5 Å more vacuum, denser k-points or a finer mesh for the bands moved r²SCAN's conductance by at most 1.1%, its excess energy by 0.4% and its work function by 0.03 eV (0.7%). ", "lab_check": "The conductance hasn't been checked against measurements. The work functions missed our check, on 24 clean faces of ten elements, in films of 1.5 nm or more, against Derry, Kern and Worth's recommended values (as arXiv:1902.07811 quotes them). On average r²SCAN's were 0.28 eV (5.9%) off, PBEsol's 0.20 eV (4.2%) and RPBE's 0.41 eV (8.7%), mostly too low, where our mark was 5%. Their changes between faces were 38 to 43% off, against a mark of 35%, though about 89% had the right sign.", "results": {"r²SCAN": {"ballistic_conductance_along": {"[010]": {"in_quanta_of_2e2_over_h_per_nm_of_width": 5.42, "per_area_of_the_cross_section_per_fOhm_m2": 0.191, "the_bulk's_per_fOhm_m2": 0.202, "over_the_bulk's": 0.946, "quanta_with_the_chemical_potential_shifted_by_eV": {"-0.2": 7.24, "-0.1": 6.04, "+0.1": 5.33, "+0.2": 6.23}, "conductivity_over_the_bulk's_if_all_states_had_one_lifetime": 0.881}, "[001]": {"in_quanta_of_2e2_over_h_per_nm_of_width": 5.52, "per_area_of_the_cross_section_per_fOhm_m2": 0.195, "the_bulk's_per_fOhm_m2": 0.202, "over_the_bulk's": 0.963, "quanta_with_the_chemical_potential_shifted_by_eV": {"-0.2": 6.9, "-0.1": 6.11, "+0.1": 5.2, "+0.2": 5.93}, "conductivity_over_the_bulk's_if_all_states_had_one_lifetime": 0.994}}, "density_of_states_at_the_chemical_potential_per_eV_and_atom_of_the_conductor": 0.138, "the_bulk's_density_of_states": 0.136, "work_function_eV": 4.52, "excess_energy_eV_per_atom": 0.127, "excess_energy_per_nominal_surface_J_m2": 1.54}, "PBEsol": {"lengths_scaled_by": 0.9981, "ballistic_conductance_along": {"[010]": {"in_quanta_of_2e2_over_h_per_nm_of_width": 5.49, "per_area_of_the_cross_section_per_fOhm_m2": 0.194, "the_bulk's_per_fOhm_m2": 0.209, "over_the_bulk's": 0.93, "quanta_with_the_chemical_potential_shifted_by_eV": {"-0.2": 7.53, "-0.1": 6.38, "+0.1": 5.43, "+0.2": 6.65}, "conductivity_over_the_bulk's_if_all_states_had_one_lifetime": 0.865}, "[001]": {"in_quanta_of_2e2_over_h_per_nm_of_width": 5.6, "per_area_of_the_cross_section_per_fOhm_m2": 0.198, "the_bulk's_per_fOhm_m2": 0.209, "over_the_bulk's": 0.95, "quanta_with_the_chemical_potential_shifted_by_eV": {"-0.2": 7.21, "-0.1": 6.34, "+0.1": 5.27, "+0.2": 6.18}, "conductivity_over_the_bulk's_if_all_states_had_one_lifetime": 0.979}}, "density_of_states_at_the_chemical_potential_per_eV_and_atom_of_the_conductor": 0.146, "the_bulk's_density_of_states": 0.149, "work_function_eV": 4.57, "excess_energy_eV_per_atom": 0.135, "excess_energy_per_nominal_surface_J_m2": 1.65}, "RPBE": {"lengths_scaled_by": 1.0133, "ballistic_conductance_along": {"[010]": {"in_quanta_of_2e2_over_h_per_nm_of_width": 5.69, "per_area_of_the_cross_section_per_fOhm_m2": 0.198, "the_bulk's_per_fOhm_m2": 0.232, "over_the_bulk's": 0.855, "quanta_with_the_chemical_potential_shifted_by_eV": {"-0.2": 8.33, "-0.1": 7.25, "+0.1": 5.45, "+0.2": 6.68}, "conductivity_over_the_bulk's_if_all_states_had_one_lifetime": 0.809}, "[001]": {"in_quanta_of_2e2_over_h_per_nm_of_width": 5.89, "per_area_of_the_cross_section_per_fOhm_m2": 0.205, "the_bulk's_per_fOhm_m2": 0.232, "over_the_bulk's": 0.885, "quanta_with_the_chemical_potential_shifted_by_eV": {"-0.2": 7.93, "-0.1": 7.1, "+0.1": 5.39, "+0.2": 6.26}, "conductivity_over_the_bulk's_if_all_states_had_one_lifetime": 0.931}}, "density_of_states_at_the_chemical_potential_per_eV_and_atom_of_the_conductor": 0.157, "the_bulk's_density_of_states": 0.185, "work_function_eV": 4.39, "excess_energy_eV_per_atom": 0.103, "excess_energy_per_nominal_surface_J_m2": 1.22}, "PBEsol+SOC": {"lengths_scaled_by": 0.9981, "ballistic_conductance_along": {"[010]": {"in_quanta_of_2e2_over_h_per_nm_of_width": 5.19, "per_area_of_the_cross_section_per_fOhm_m2": 0.183, "the_bulk's_per_fOhm_m2": 0.198, "over_the_bulk's": 0.928, "quanta_with_the_chemical_potential_shifted_by_eV": {"-0.2": 6.86, "-0.1": 5.76, "+0.1": 5.29, "+0.2": 6.21}, "conductivity_over_the_bulk's_if_all_states_had_one_lifetime": 0.891}, "[001]": {"in_quanta_of_2e2_over_h_per_nm_of_width": 5.05, "per_area_of_the_cross_section_per_fOhm_m2": 0.179, "the_bulk's_per_fOhm_m2": 0.198, "over_the_bulk's": 0.903, "quanta_with_the_chemical_potential_shifted_by_eV": {"-0.2": 6.62, "-0.1": 5.64, "+0.1": 5.01, "+0.2": 5.75}, "conductivity_over_the_bulk's_if_all_states_had_one_lifetime": 0.951}}, "density_of_states_at_the_chemical_potential_per_eV_and_atom_of_the_conductor": 0.151, "the_bulk's_density_of_states": 0.167}}, "agreement_on_the_conductance_per_area": {"[010]": {"range_across_methods_as_percent_of_their_mean": 8, "it_is": "below the bulk's in every method"}, "[001]": {"range_across_methods_as_percent_of_their_mean": 14, "it_is": "below the bulk's in every method"}}, "inside_the_film": {"about": "In r²SCAN. The shares of the conductance along [010] weigh each state by its projections on the atoms' spheres, which favour d orbitals.", "layers": 18, "spacings_of_the_top_layers_in_the_bulk_and_here_A": [[0.923, 0.728], [1.516, 1.618], [0.923, 0.858]], "percent_of_the_conductance_by_layer_from_the_top": [["AlPt", 9.4], ["AlPt", 9.8], ["AlPt", 5.6], ["AlPt", 6.2], ["AlPt", 4.7], ["AlPt", 4.1], ["AlPt", 3.6], ["AlPt", 3.4], ["AlPt", 3.2], ["AlPt", 3.2], ["AlPt", 3.4], ["AlPt", 3.6], ["AlPt", 4.1], ["AlPt", 4.7], ["AlPt", 6.2], ["AlPt", 5.6], ["AlPt", 9.8], ["AlPt", 9.4]]}, "structure_in_r²SCAN": {"repeat_A": [[4.8774, 0.0, 0.0], [0.0, 4.8774, 0.0]], "currents'_directions": {"[010]": [1.0, 0.0, 0.0], "[001]": [0.0, 1.0, 0.0]}, "atoms_A": [["Pt", 6.537, 4.117, 7.643], ["Al", 5.654, 6.62, 7.62], ["Al", 4.11, 4.087, 8.313], ["Pt", 8.1, 6.524, 8.406], ["Pt", 5.62, 5.638, 9.994], ["Al", 6.58, 8.053, 9.96], ["Al", 8.07, 5.638, 10.84], ["Pt", 4.13, 8.091, 10.83], ["Pt", 6.557, 4.112, 12.376], ["Al", 5.627, 6.563, 12.39], ["Al", 4.116, 4.122, 13.282], ["Pt", 8.071, 6.561, 13.275], ["Pt", 5.633, 5.634, 14.804], ["Al", 6.559, 8.074, 14.814], ["Al", 8.075, 5.637, 15.719], ["Pt", 4.12, 8.072, 15.72], ["Pt", 6.559, 4.124, 17.241], ["Al", 5.637, 6.56, 17.244], ["Al", 4.118, 4.121, 18.156], ["Pt", 8.073, 6.563, 18.159], ["Pt", 5.635, 5.634, 19.68], ["Al", 6.558, 8.075, 19.681], ["Al", 8.073, 5.635, 20.586], ["Pt", 4.122, 8.072, 20.596], ["Pt", 6.561, 4.123, 22.125], ["Al", 5.639, 6.56, 22.118], ["Al", 4.128, 4.124, 23.01], ["Pt", 8.075, 6.551, 23.024], ["Pt", 5.624, 5.652, 24.57], ["Al", 6.562, 8.077, 24.56], ["Al", 8.052, 5.614, 25.44], ["Pt", 4.135, 8.077, 25.406], ["Pt", 6.532, 4.085, 26.994], ["Al", 5.645, 6.526, 27.087], ["Al", 4.101, 4.182, 27.78], ["Pt", 8.096, 6.555, 27.757]]}, "run_times": ["r²SCAN relaxation of a bulk crystal, in VASP, 2 runs (8 atoms): 48 to 188 s each on 16 vCPUs (AMD EPYC).", "r²SCAN bands of a bulk crystal, in VASP (8 atoms): 1,477 s on 32 vCPUs (AMD EPYC).", "PBEsol relaxation of a bulk crystal, in VASP, 2 runs (8 atoms): 23 to 57 s each on 16 vCPUs (AMD EPYC, Intel Xeon).", "PBEsol bands of a bulk crystal, in VASP (8 atoms): 867 s on 32 vCPUs (Intel Xeon).", "RPBE relaxation of a bulk crystal, in VASP, 2 runs (8 atoms): 16 to 48 s each on 16 vCPUs (Intel Xeon).", "RPBE bands of a bulk crystal, in VASP (8 atoms): 452 s on 32 vCPUs (AMD EPYC).", "PBEsol bands with spin–orbit coupling of a bulk crystal, in VASP (8 atoms): 1,218 s on 32 vCPUs (Intel Xeon).", "PBEsol relaxation of a film, in VASP, 2 runs (36 atoms): 772 to 3,391 s each on 32 vCPUs (AMD EPYC, Intel Xeon).", "r²SCAN relaxation of a film, in VASP (36 atoms): 5,781 s on 32 vCPUs (Intel Xeon).", "r²SCAN single point of a film, in VASP, 2 runs (36 atoms): 4,801 to 8,813 s each on 32 vCPUs (AMD EPYC, Intel Xeon).", "r²SCAN bands of a film, in VASP (36 atoms): 6,204 s on 32 vCPUs (Intel Xeon).", "r²SCAN single point of a bulk crystal, in VASP (8 atoms): 227 s on 16 vCPUs (AMD EPYC).", "PBEsol bands of a film, in VASP (36 atoms): 2,172 s on 32 vCPUs (AMD EPYC).", "PBEsol single point of a bulk crystal, in VASP (8 atoms): 63 s on 16 vCPUs (Intel Xeon).", "RPBE bands of a film, in VASP (36 atoms): 2,024 s on 32 vCPUs (AMD EPYC).", "RPBE single point of a bulk crystal, in VASP (8 atoms): 135 s on 16 vCPUs (Intel Xeon).", "PBEsol bands with spin–orbit coupling of a film, in VASP (36 atoms): 12,265 s on 32 vCPUs (Intel Xeon)."]}